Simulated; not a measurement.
{"formula": "CrNi6Pt2", "space_group": "C2/m", "property": "a calculation that gave no result", "of": {"calculation": "magnetocrystalline anisotropy", "settings": {"functional": "r2SCAN", "self-consistent": false}}, "method": {"name": "magnetocrystalline anisotropy, for the crystal as relaxed in r²SCAN", "program": "dft"}, "notes": ["The remaining notes are on the crystal's structure and ground state.", "r²SCAN puts the magnetic metals Cr, Fe and Co too low in energy beside many of their compounds, so one that has been made can seem unstable, most of all where that element is among its competing phases.", "r²SCAN can give a metal moments that are too large, or that the real one lacks, and can choose the wrong order."], "structure": {"cell": {"a": 10.931, "b": 3.593, "c": 5.804, "beta": 108.52}, "sites": [["Cr", "2a", 0, 0, 0], ["Ni", "4i", 0.1192, 0, 0.6806], ["Ni", "4i", 0.226, 0, 0.3284], ["Ni", "4i", 0.3285, 0, 1.0003], ["Pt", "4i", 0.442, 0, 0.6679]], "relaxed_in": "r²SCAN", "starting_structure": "a calculated one from the Alexandria database"}, "ground_state": {"method": "r²SCAN", "program": "dft", "energy_above_hull_meV_per_atom": 66, "magnetic_order": "ferromagnetic"}, "notes_on_the_results": {"notes": ["The anisotropy is not settled, since spin–orbit coupling cants the spins or mixes the levels too strongly for second variation to hold. Second variation gives K = 3.75 MJ/m³, which isn't given as a value. Spin–orbit coupling is added to the collinear state by second variation. In r²SCAN the spin moments within atomic spheres are Cr 2.65, Ni1 0.77, Ni2 0.75, Ni3 0.87, Pt 0.21 μB. The net spin moment gives μ₀M = 0.82 T. The magnetic atoms are taken to be those of Cr, Ni1, Ni2 and Ni3. The finest k-mesh has 11,664 points, with 70 empty bands and a smearing of 0.1 eV."]}, "run_times": {"this_calculation": ["r²SCAN single point with force-theorem magnetic anisotropy, 2 runs (9 atoms, 432 k-points, spin-polarised): 71 s and 17 min (3,456-point k-mesh for the non-self-consistent bands) on 16 vCPUs (AMD EPYC).", "r²SCAN single point with force-theorem magnetic anisotropy (9 atoms, 432 k-points, 11,664-point k-mesh for the non-self-consistent bands, spin-polarised): 6.5 min on 32 vCPUs (AMD EPYC).", "pymatgen, Ewald sums of magnetic dipoles: 1 s on 4 vCPUs (AMD EPYC).", "Together these used 8.3 vCPU-hours."]}}